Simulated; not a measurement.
{"formula": "BiCuOSe", "space_group": "P4/nmm", "property": "cell", "units": {"volume": "Å³ per atom", "a": "Å", "c": "Å"}, "notes": ["A calculated cell leaves out zero-point and thermal expansion, unless its method names them.", "The starting structure is a calculated one from the Materials Project, with 8 atoms in the primitive cell.", "A method without structure_from relaxed the crystal itself. Its time sums all of its runs on this crystal, with any search of magnetic orders. A method with structure_from starts from that ground state, whose runs its time leaves out, and so does one with relaxed_again_from, which then relaxes the crystal by its own method. Runs on elements and free atoms, which many crystals share, are mostly left out too. Machines differ, so like runs' times can differ severalfold. K-points are counted before symmetry."], "calculated": {"the local density approximation": [{"method": "LDA", "program": "our DFT code", "values": {"volume": 16.4, "a": 3.858, "c": 8.816}, "vCPU_hours": 0.086, "longest_run": "Our DFT code, LDA relaxation (8 atoms, 294 k-points, 5 steps): 16 s on 4 vCPUs (AMD EPYC)"}], "GGAs": [{"method": "AM05", "program": "VASP 6.6.1", "values": {"volume": 16.94, "a": 3.899, "c": 8.915}}, {"method": "BLYP", "program": "our DFT code", "values": {"volume": 19.11, "a": 4.023, "c": 9.449}, "vCPU_hours": 0.13, "longest_run": "Our DFT code, BLYP relaxation (8 atoms, 576 k-points, 4 steps): 25 s on 4 vCPUs (AMD EPYC)"}, {"method": "PBE", "program": "VASP 6.6.1", "values": {"volume": 17.81, "a": 3.955, "c": 9.108}}, {"method": "PBE", "program": "our DFT code", "values": {"volume": 17.79, "a": 3.952, "c": 9.112}, "vCPU_hours": 0.083, "longest_run": "Our DFT code, PBE relaxation (8 atoms, 256 k-points, 5 steps): 16 s on 4 vCPUs (AMD EPYC)"}, {"method": "PBEsol", "program": "our DFT code", "values": {"volume": 16.87, "a": 3.895, "c": 8.897}, "vCPU_hours": 0.084, "longest_run": "Our DFT code, PBEsol relaxation (8 atoms, 294 k-points, 5 steps): 17 s on 4 vCPUs (AMD EPYC)"}, {"method": "PBEsol", "program": "VASP 6.6.1", "values": {"volume": 16.9, "a": 3.897, "c": 8.904}}, {"method": "revPBE", "program": "our DFT code", "values": {"volume": 18.22, "a": 3.979, "c": 9.205}, "vCPU_hours": 0.092, "longest_run": "Our DFT code, revPBE relaxation (8 atoms, 256 k-points, 5 steps): 16 s on 4 vCPUs (AMD EPYC)"}, {"method": "RPBE", "program": "our DFT code", "values": {"volume": 18.39, "a": 3.99, "c": 9.242}, "vCPU_hours": 0.088, "longest_run": "Our DFT code, RPBE relaxation (8 atoms, 256 k-points, 5 steps): 17 s on 4 vCPUs (AMD EPYC)"}], "GGAs with dispersion forces": [{"method": "BEEF-vdW", "program": "VASP 6.6.1", "values": {"volume": 18.26, "a": 3.985, "c": 9.197}}, {"method": "optB86b-vdW", "program": "VASP 6.6.1", "values": {"volume": 17.35, "a": 3.929, "c": 8.993}}, {"method": "optB88-vdW", "program": "VASP 6.6.1", "values": {"volume": 17.75, "a": 3.951, "c": 9.096}}, {"method": "PBE+D3", "program": "our DFT code", "values": {"volume": 17.01, "a": 3.912, "c": 8.892}, "vCPU_hours": 0.076, "longest_run": "Our DFT code, PBE+D3 relaxation (8 atoms, 294 k-points, 5 steps): 16 s on 4 vCPUs (AMD EPYC)"}, {"method": "rev-vdW-DF2", "program": "VASP 6.6.1", "values": {"volume": 17.45, "a": 3.934, "c": 9.018}}, {"method": "revPBE+D3", "program": "our DFT code", "values": {"volume": 16.69, "a": 3.899, "c": 8.784}, "vCPU_hours": 0.077, "longest_run": "Our DFT code, revPBE+D3 relaxation (8 atoms, 294 k-points, 5 steps): 17 s on 4 vCPUs (AMD EPYC)"}, {"method": "rVV10", "program": "VASP 6.6.1", "values": {"volume": 18.25, "a": 3.982, "c": 9.209}}, {"method": "vdW-DF-cx", "program": "VASP 6.6.1", "values": {"volume": 17.04, "a": 3.912, "c": 8.909}}, {"method": "vdW-DF2", "program": "VASP 6.6.1", "values": {"volume": 19.76, "a": 4.066, "c": 9.562}}, {"method": "vdW-DF3-opt2", "program": "VASP 6.6.1", "values": {"volume": 17.36, "a": 3.929, "c": 8.998}}], "meta-GGAs": [{"method": "LAK", "program": "VASP 6.6.1", "values": {"volume": 18.43, "a": 3.981, "c": 9.301}}, {"method": "MS2", "program": "VASP 6.6.1", "values": {"volume": 16.93, "a": 3.896, "c": 8.923}}, {"method": "revTPSS", "program": "VASP 6.6.1", "values": {"volume": 16.97, "a": 3.915, "c": 8.857}}, {"method": "r²SCAN", "program": "our DFT code", "values": {"volume": 17.32, "a": 3.916, "c": 9.035}, "vCPU_hours": 0.082, "longest_run": "Our DFT code, r²SCAN relaxation (8 atoms, 256 k-points, 5 steps): 16 s on 4 vCPUs (AMD EPYC)"}, {"method": "r²SCAN", "program": "VASP 6.6.1", "values": {"volume": 17.33, "a": 3.918, "c": 9.03}}, {"method": "r²SCAN+D3", "program": "our DFT code", "values": {"volume": 16.98, "a": 3.898, "c": 8.941}, "vCPU_hours": 0.11, "longest_run": "Our DFT code, r²SCAN+D3 relaxation (8 atoms, 294 k-points, 5 steps): 22 s on 4 vCPUs (AMD EPYC)"}, {"method": "r²SCAN+D4", "program": "our DFT code", "values": {"volume": 17.08, "a": 3.904, "c": 8.967}, "vCPU_hours": 0.1, "longest_run": "Our DFT code, r²SCAN+D4 relaxation (8 atoms, 294 k-points, 5 steps): 21 s on 4 vCPUs (AMD EPYC)"}, {"method": "r²SCAN+rVV10", "program": "our DFT code", "values": {"volume": 17.05, "a": 3.902, "c": 8.955}, "vCPU_hours": 0.13, "longest_run": "Our DFT code, r²SCAN+rVV10 relaxation (8 atoms, 128 k-points, 6 steps): 16 s on 4 vCPUs (AMD EPYC)"}, {"method": "SCAN", "program": "VASP 6.6.1", "values": {"volume": 17.25, "a": 3.907, "c": 9.036}}], "hybrid functionals": [{"method": "B3LYP", "program": "our DFT code", "values": {"volume": 18.33, "a": 3.973, "c": 9.286}, "vCPU_hours": 1.5, "longest_run": "Our DFT code, B3LYP relaxation (8 atoms, 64 k-points, 7 steps): 2.6 min on 16 vCPUs (Intel Xeon)"}, {"method": "HSE06", "program": "our DFT code", "values": {"volume": 17.28, "a": 3.916, "c": 9.014}, "vCPU_hours": 0.99, "longest_run": "Our DFT code, HSE06 single point (8 atoms, 64 k-points, spin-polarised): 82 s on 16 vCPUs (AMD EPYC)"}, {"method": "HSE06+D3", "program": "our DFT code", "values": {"volume": 16.39, "a": 3.866, "c": 8.772}, "vCPU_hours": 0.81, "longest_run": "Our DFT code, HSE06+D3 single point (8 atoms, 64 k-points, spin-polarised): 35 s on 16 vCPUs (AMD EPYC)"}, {"method": "HSEsol", "program": "our DFT code", "values": {"volume": 16.71, "a": 3.878, "c": 8.888}, "vCPU_hours": 2.7, "longest_run": "Our DFT code, HSEsol single point (8 atoms, 64 k-points, spin-polarised): 3.0 min on 16 vCPUs (Intel Xeon)"}, {"method": "PBE0", "program": "our DFT code", "values": {"volume": 17.26, "a": 3.916, "c": 9.006}, "vCPU_hours": 1.1, "longest_run": "Our DFT code, PBE0 relaxation (8 atoms, 64 k-points, 6 steps): 86 s on 16 vCPUs (AMD EPYC)"}, {"method": "r²SCAN0", "program": "our DFT code", "values": {"volume": 17.08, "a": 3.9, "c": 8.982}, "vCPU_hours": 1.1, "longest_run": "Our DFT code, r²SCAN0 single point (8 atoms, 64 k-points): 69 s on 16 vCPUs (AMD EPYC)"}, {"method": "r²SCANh", "program": "our DFT code", "values": {"volume": 17.21, "a": 3.909, "c": 9.008}, "vCPU_hours": 0.99, "longest_run": "Our DFT code, r²SCANh single point (8 atoms, 64 k-points, spin-polarised): 41 s on 16 vCPUs (AMD EPYC)"}]}, "without_a_value": [{"methods": ["r²SCAN in ABINIT"]}, {"methods": ["r²SCAN-L in VASP"], "why": "Our set-up doesn't run it."}, {"methods": ["OFR2 in VASP"], "why": "Our set-up doesn't run it."}]}